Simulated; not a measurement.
{"formula": "ZrSnS3", "space_group": "Pnma", "property": "point defect", "of": {"defect": "Al on Zr's site"}, "method": {"name": "HSE06 supercell at one k-point, with the atoms held where r²SCAN+rVV10 left them after a search in PBEsol, and corrected for its size", "program": "VASP 6.6.1, with our DFT code for the band gap and the permittivities, and pydefect 0.10.1 for the correction"}, "notes": ["Charges from +1 to −1 were calculated, in a supercell of 60 atoms whose images lie 10.0 Å apart. There, at one mean-value k-point, away from Γ, VASP relaxed ten defect structures with PBEsol, and then, with r²SCAN+rVV10, the best at each charge that the defect held. A relaxation stops, often at its first step in the second functional, once it is predicted to gain under 4 meV more in the first or 8 meV in the second, and that gain is counted. One that runs out of steps may have up to 50 meV left. The size correction (after Kumagai and Oba) uses a static permittivity of 16 to 31 by axis.", "VASP then ran HSE06 on three of the defect's structures and on the perfect cell, with the atoms held. Those are the states that were stable in r²SCAN or might become so, and the hybrid hasn't tested any other charge. The valence-band top is the perfect cell's highest level, moved by r²SCAN's step from its k-point to the true top, and the gap of 1.5 eV is HSE06's by our DFT code. These values leave out spin–orbit coupling, which hardly changes the ground state's gap.", "This Al has no valence electron left to give once the defect's charge is −1, so at +1 the further holes are on the host's atoms. Only the nearest neighbours are listed, so longer bonds may be left out.", "The remaining notes are on the crystal's structure and ground state.", "The gap in r²SCAN+rVV10 is typically 20 to 30% too narrow, by our tests."], "caution": "Some of these results are doubtful; see the notes after them.", "structure": {"cell": {"a": 9.303, "b": 3.728, "c": 13.83}, "sites": [["Zr", "4c", 0.1622, 0.25, 0.0484], ["Sn", "4c", 0.0445, 0.25, 0.6715], ["S", "4c", 0.0113, 0.25, 0.8921], ["S", "4c", 0.1702, 0.25, 0.4928], ["S", "4c", 0.2719, 0.25, 0.2167]], "relaxed_in": "r²SCAN+rVV10", "starting_structure": "a measured one from the Crystallography Open Database"}, "values": {"host_band_gap_eV": 1.52, "stable_charges": [1, -1], "further_charges_may_be_stable": true, "transition_levels": [{"charges": "+1/-1", "above_valence_band_eV": 0.08, "below_conduction_band_eV": 1.45}]}, "ground_state": {"method": "r²SCAN+rVV10", "program": "our DFT code", "energy_above_hull_meV_per_atom": 0, "magnetic_order": "none"}, "notes_on_the_results": {"notes": ["As the Fermi level rises through the gap, the defect's charge goes from +1 to −1. (+1/−1) lies 0.08 eV above the valence-band top and 1.45 eV below the conduction-band bottom. It takes more than one electron at once, but there the charge 0 lies 0.00 eV higher, so near that a negative U isn't shown.", "Counting from the valence-band top, the study from r²SCAN+rVV10's energies, in the same gap, has (0/−1) shallow, about 0.019 eV from the valence-band top by a hydrogen-like model.", "At a charge of −1, it has 6 S at 2.38 to 2.51 Å, where Zr had 6 S at 2.54 to 2.60 Å. At a charge of +1, it has 6 S at 2.29 to 2.53 Å, where Zr had 6 S at 2.54 to 2.60 Å, and lies 0.4 Å off the site, and one S atom has moved 0.9 Å off its site, and two S have formed a bond of 2.13 Å.", "The level (+1/−1) lies so near the valence-band top that the charge +1 may not be stable."], "on_the_method": {"known_error": "Only two deep acceptors' levels were checked, which were 0.06 and 0.13 eV deeper than measured."}}, "run_times": {"this_property": ["Our DFT code, r²SCAN single point, 2 runs (20 atoms): 8 s (20 k-points) and 48 s (84 k-points) on 4 vCPUs.", "Our DFT code, r²SCAN single point with band energies (20 atoms, 20 k-points, bands at 93 k-points): 15 s on 16 vCPUs (AMD EPYC).", "Our DFT code, r²SCAN single point with band energies (20 atoms, 20 k-points, bands at 14 k-points): 28 s on 4 vCPUs (Intel Xeon).", "Our DFT code, HSE06 single point with band energies (20 atoms, 32 k-points, bands at 3 k-points): 2.9 min on 32 vCPUs (AMD EPYC).", "Our DFT code, r²SCAN single point with band energies (20 atoms, 48 k-points, bands at 4 k-points): 16 s on 4 vCPUs (AMD EPYC).", "Our DFT code, r²SCAN DFPT Γ-point phonons, permittivity and Born charges with their ground state (20 atoms, 60 k-points, further k-points of its own for the field's response): 2.4 min on 16 vCPUs (AMD EPYC).", "pydefect, finite-size charge corrections, 12 runs: 2 to 3 s each on 4 vCPUs (AMD EPYC), summing to 30 s.", "Its runs, timed or not, include those on the perfect crystal, and the semilocal search for the defect's structures."]}}